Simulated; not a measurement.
{"formula": "La2IrIn8", "space_group": "P4/mmm", "property": "Raman spectrum", "method": {"name": "harmonic modes at Γ, from force constants by perturbation theory in r²SCAN", "program": "The DFT code, with our own scripts for the modes and their symmetries", "known_error": "In our tests on 8 metals, half of 23 measured Raman lines were met within 2.1%, but three were 13 to 15% off."}, "notes": ["The lines' areas aren't calculated.", "The k-points can move a metal's low modes far: in our tests a denser mesh raised one by half in one metal, and made a large imaginary one real in another.", "The values leave out spin–orbit coupling."], "caution": "Some of these results are doubtful; see the notes after them.", "structure": {"cell": {"a": 4.728, "c": 12.422}, "sites": [["La", "2g", 0, 0, 0.3045], ["Ir", "1a", 0, 0, 0], ["In", "2e", 0, 0.5, 0.5], ["In", "2h", 0.5, 0.5, 0.3053], ["In", "4i", 0, 0.5, 0.1181]], "relaxed_in": "r²SCAN", "starting_structure": "a measured one from the Crystallography Open Database"}, "values": {"lines_allowed_by_symmetry": 8, "strongest_line_cm-1": null, "strongest_line_percent_of_area": null, "strongest_line_efficiency_1e-9_per_cm_per_sr": null, "total_efficiency_1e-9_per_cm_per_sr": null, "lines": [{"frequency_cm-1": 51, "symmetry": "Eg", "kinetic_energy_and_motion": "In 84%, La 16%"}, {"frequency_cm-1": 71, "symmetry": "A1g", "kinetic_energy_and_motion": "In 100%"}, {"frequency_cm-1": 77, "symmetry": "Eg", "kinetic_energy_and_motion": "In 79%, La 21%"}, {"frequency_cm-1": 109, "symmetry": "A1g", "kinetic_energy_and_motion": "La 90%"}, {"frequency_cm-1": 126, "symmetry": "Eg", "kinetic_energy_and_motion": "In 78%, La 22%"}, {"frequency_cm-1": 151, "symmetry": "B1g", "kinetic_energy_and_motion": "In 100%"}, {"frequency_cm-1": 155, "symmetry": "Eg", "kinetic_energy_and_motion": "In 59%, La 41%"}, {"frequency_cm-1": 174, "symmetry": "A1g", "kinetic_energy_and_motion": "In 90%"}], "optical_modes_by_where_symmetry_allows_them": {"Raman": "3A1g + B1g + 4Eg", "infrared": "4A2u + 6Eu", "neither Raman nor infrared": "2B2u"}}, "ground_state": {"method": "r²SCAN", "program": "dft", "energy_above_hull_meV_per_atom": 2, "magnetic_order": "none"}, "notes_on_the_results": {"notes": ["In r²SCAN the crystal has no gap, so any laser would be in resonance.", "A separate calculation of its harmonic spectrum, by frozen waves, found no imaginary mode at its own wavevectors."]}, "run_times": {"this_property": ["r²SCAN DFPT Γ-point phonons with their ground state (11 atoms, 324 k-points): 20 min on 16 vCPUs (Intel Xeon)."]}}